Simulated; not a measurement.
{"formula": "Sr2RuZn6", "space_group": "P-3m1", "property": "optical response and colour of a metal", "method": {"name": "r²SCAN", "program": "dft", "known_error": "In our tests on 21 metals, its reflectance near 633 nm missed the measured one by 4 percentage points in the median, but by 19 to 28 in copper, TiN and AuAl₂, and in an earlier test by 38 in VN."}, "notes": ["The spectrum is that of independent particles, without local fields or spin–orbit coupling. The free electrons' damping isn't calculated, but taken as 0.1 eV. The transitions between bands are smeared by 0.1 eV, and their lifetimes, which would smooth peaks and dips, are left out.", "A reflectance is a flat surface's at normal incidence, and the colour is that of its mirror reflection in daylight. They and ε are means over polarisations. The film is free-standing and has that mean ε, and the sunlight is AM1.5G. The sphere is far smaller than the wavelength, and a value for a range is a mean over photon energy. The dip is the lowest clear local minimum from 390 to 750 nm, and its place is only rough.", "The lowest plasmon is taken as the first energy at which ε₁ rises through zero with an ε₂ under 2, or under 5 if that zero is sharp. The strongest peak of energy loss can lie far higher. Over 8 eV ε₁ often grazes zero, so the plasmon can be many eV wide, and another zero could have counted. Its energy hasn't been tested against measurement."], "values": {"unscreened_plasma_energy_of_free_electrons_eV": 3.3, "least_unscreened_plasma_energy_over_polarisations_eV": 3.23, "polarisation_of_plasmon_and_onset": "none, as they are those of the mean ε", "lowest_plasmon_eV": 11.38, "interband_onset_eV": null, "reflectance_percent": {"450 nm": 62, "550 nm": 61, "633 nm": 62, "650 nm": 62}, "permittivity_at_633_nm": {"ε1": -6.0, "ε2": 20}, "dip_in_reflectance": {"wavelength_nm": 400, "reflectance_percent": 58}, "interband_ε2": {"0.5 eV": 89, "0.75 eV": 66, "1 eV": 34, "1.25 eV": 28, "1.5 eV": 26, "2 eV": 19, "3 eV": 11, "5 eV": 3.9}, "plasmonic_quality_−ε1/ε2_at_633_nm": 0.3, "colour_CIELAB": {"L*": 82, "a*": 0, "b*": -1, "C*": 1}, "sunlight_absorbed_by_an_opaque_piece_percent": 36, "daylight_through_a_10_nm_film_percent": 24, "width_of_hyperbolic_range_eV": 0.0, "absorption_of_a_small_sphere_in_water_um2_per_um3": {"400 to 700 nm": 17, "700 to 1350 nm": 4.9}, "mean_interband_ε2_from_800_to_2500_nm": 45}, "structure": {"cell": {"a": 5.947, "c": 5.838}, "sites": [["Sr", "2d", "1/3", "2/3", 0.15], ["Ru", "1a", 0, 0, 0], ["Zn", "6i", 0.1666, 0.8334, 0.6716]], "relaxed_in": "r²SCAN", "starting_structure": "a calculated one from the Alexandria database"}, "ground_state": {"method": "r²SCAN", "program": "dft", "energy_above_hull_meV_per_atom": 91, "magnetic_order": "none"}, "notes_on_the_results": {"notes": ["The free electrons' plasma energy is 3.30 eV (3.3 across c and 3.2 along c). With the transitions between bands, the lowest plasmon lies at 11.38 eV, where the mean ε₁ rises through zero and ε₂, with the free electrons' part, is 0.84.", "The mean ε₂ of the transitions between bands is already over 1 at 0.3 eV, the lowest energy that is looked at, so no onset is given. A clear window, in which it stays under 1 just above the plasmon, is looked for only where the plasmon lies under 5 eV.", "At 633 nm, by axis, ε is −1.9 + 22i across c and −14 + 16i along c. Depending on the polarisation, it reflects 57% across c and 71% along c, a contrast of 15 points by the unrounded values.", "The absorption of a small sphere of it in water has no strong, clear peak between 0.5 and 5 eV, but rises to 116 μm² per μm³ by 5 eV. The sphere's plasmon needs ε₁ near −3.5 and a small ε₂.", "From 1.37 eV to 1.63 eV, ε₁ is negative for one polarisation and positive for another. But to count as hyperbolic it has to be larger in size than ε₂ in both, and no such range is 0.05 eV wide. Within that stretch it comes nearest at 1.52 eV, where ε is 2.9 + 24i across c and −23 + 30i along c."]}, "run_times": {"this_property": ["r²SCAN single point with independent-particle optics (9 atoms, 486 k-points, 124 bands, k·p interpolation between the k-points): 98 s on 4 vCPUs (AMD EPYC)."]}}